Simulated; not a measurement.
{"formula": "C8H16Mn3N6O16", "space_group": "P-1", "property": "magnetic ground state among collinear orders", "method": {"name": "r²SCAN+U+rVV10 (U = 1.7 eV on Mn)", "program": "dft", "known_error": "On oxides and halides with a U in our tests, it told rightly whether a magnet has a net moment or is an antiferromagnet in 158 of 184, missed measured ordered moments by 0.3 μB on average, and gave an order to 10 of 11 that really have none. Its competing phases and elements may have used one too. Put on one zero, their energies agreed within 0.13 meV per atom in nine of ten, but about one magnetic run in fifty ended in another state."}, "notes": ["The moments are spins alone, and a site's is that within a sphere whose radius is about 0.4 of its atom's shortest bond.", "A label such as Mn1 counts that element's sites, in the structure's order.", "In our tests on oxides of divalent Mn or Ni, the gap in r²SCAN with a U was mostly too narrow, by up to 1.8 eV."], "caution": "Some of these results are doubtful; see the notes after them.", "structure": {"cell": {"a": 7.115, "b": 7.213, "c": 9.628, "alpha": 80.69, "beta": 88.3, "gamma": 76.74}, "sites": [["Mn", "1a", 0, 0, 0], ["Mn", "2i", 0.2793, 0.64, 0.4083], ["C", "2i", 0.3151, 0.481, 0.7331], ["C", "2i", 0.3644, 0.9017, 0.8253], ["C", "2i", 0.4192, 0.8053, 0.9713], ["C", "2i", 0.4483, 0.3571, 0.8439], ["O", "2i", 0.0275, 0.2639, 0.5932], ["O", "2i", 0.0475, 0.2717, 0.0315], ["O", "2i", 0.1507, 0.5673, 0.7626], ["O", "2i", 0.1957, 0.0068, 0.8103], ["O", "2i", 0.2076, 0.3805, 0.3476], ["O", "2i", 0.3209, 0.9065, 0.4656], ["O", "2i", 0.3878, 0.4887, 0.6099], ["O", "2i", 0.4835, 0.8734, 0.727], ["N", "2i", 0.2882, 0.8323, 0.0735], ["N", "2i", 0.3724, 0.7281, 0.1916], ["N", "2i", 0.4129, 0.3129, 0.9813], ["H", "2i", 0.0339, 0.6496, 0.9062], ["H", "2i", 0.0978, 0.1581, 0.6636], ["H", "2i", 0.1065, 0.2709, 0.5087], ["H", "2i", 0.0808, 0.4058, 0.3014], ["H", "2i", 0.176, 0.3027, 0.0247], ["H", "2i", 0.3034, 0.2962, 0.2963], ["H", "2i", 0.3737, 0.8983, 0.56], ["H", "2i", 0.3986, 0.9716, 0.3979]], "relaxed_in": "r²SCAN+U+rVV10 (U = 1.7 eV on Mn)", "starting_structure": "a measured one from the Crystallography Open Database"}, "values": {"magnetic_order": "ferrimagnetic", "kind_of_order_is_decided_in_this_method": false, "net_moment_μB_per_formula_unit": 5.0, "magnetisation_T": 0.12, "site_moments_μB": {"Mn1": 4.23, "Mn2": [4.24, -4.24]}, "list_of_orders": [{"order": "spins opposed in all of the Mn2–Mn2 pairs at 3.64 Å, all of the Mn1–Mn2 pairs at 4.58 Å and none of the Mn2–Mn2 pairs at 5.01 Å", "energy_meV_per_magnetic_atom": -1.6}, {"order": "spins opposed in all of the Mn2–Mn2 pairs at 3.64 Å, all of the Mn1–Mn2 pairs at 4.58 Å and all of the Mn2–Mn2 pairs at 5.01 Å", "energy_meV_per_magnetic_atom": -1.6}, {"order": "the ground state's order (spins opposed in all of the Mn2–Mn2 pairs at 3.64 Å and half of the Mn1–Mn2 pairs at 4.58 Å)", "energy_meV_per_magnetic_atom": -1.5}, {"order": "parallel spins", "energy_meV_per_magnetic_atom": 0}]}, "ground_state": {"method": "r²SCAN+U+rVV10", "program": "dft", "energy_above_hull_meV_per_atom": 115}, "notes_on_the_results": {"notes": ["By their coarse meshes of k-points, the list's energies can be several meV off.", "The magnetic order is undecided, since the lowest states are too close to rank with confidence. One of them has opposed spins and no net moment, and the values are for another. Spins are opposed in all of the Mn2–Mn2 pairs at 3.65 Å and in half of the Mn1–Mn2 pairs at 4.58 Å.", "No state is clearly lower than this one, of those found from 17 collinear starts. The list's distances and energies, per Mn, are from rougher runs with fewer k-points, on the structure relaxed from parallel spins. With the two compared states relaxed and with the full k-points, this state lies 1.5 meV per Mn below parallel spins. The gap depends on the order: in r²SCAN+U+rVV10 and on the same k-points, another state, with opposed spins and no net moment, has a gap that is 0.09 eV wider. The list leaves out further states, from −1.5 up."]}}